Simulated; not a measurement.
{"formula": "SmRh4B4", "space_group": "P4_2/nmc", "property": "Bader charges", "method": {"name": "r²SCAN, with Bader's analysis of the density", "program": "our DFT code", "known_error": "In our tests on ten compounds of lanthanides with 4f in the core, our DFT code's charge on the lanthanide was 0.03 to 0.08 e higher than VASP's, and no other element's differed by more."}, "notes": ["A Bader charge is not an oxidation state: in a salt it's usually smaller, and in an alloy it also counts how the atoms share the space.", "Our own script averages the atoms' charges, and gives any maximum of the density on a bond between two like atoms of a non-metal or metalloid to those atoms.", "Electrons between the atoms, as in an electride, count as an atom's unless the density has a maximum there.", "The remaining notes are on the crystal's structure and ground state.", "A real form can lie above another if it is made at high pressure or temperature. DFT can also misrank two forms, as r²SCAN puts rutile above anatase, and hcp Co above bcc.", "Sm is calculated as trivalent, with its 4f electrons held in the core, so their moment and levels are left out. Its PAW file is pslibrary's, regenerated with an added f projector that was set by agreement with VASP."], "caution": "The crystal's structure or ground state is in some doubt; see the notes after the results.", "values": {"mean_charges_e": {"Sm": 1.71, "Rh": -0.31, "B": -0.12}, "mean_basin_volumes_Å3": {"Sm": 15.5, "Rh": 14.7, "B": 7.9}}, "structure": {"origin_choice": 2, "cell": {"a": 5.327, "c": 7.465}, "sites": [["Sm", "2a", 0.75, 0.25, 0.75], ["Rh", "8g", 0.25, 0.5017, 0.6061], ["B", "8g", 0.25, 0.0804, 0.9018]], "relaxed_in": "r²SCAN", "starting_structure": "a calculated one from the Materials Project"}, "ground_state": {"method": "r²SCAN", "program": "our DFT code", "energy_above_hull_meV_per_atom": 33, "magnetic_order_without_4f_moments": "none"}, "notes_on_the_results": {"notes": ["The remaining notes are on the crystal's structure and ground state.", "Another structure of this formula, one built by analogy with a form of SmIr₄B₄, in space group P4_2/n, lies 32 meV per atom below the crystal."]}, "run_times": {"this_property": ["Our DFT code, r²SCAN single point with Bader charges (18 atoms, 400 k-points): 58 s on 4 vCPUs (AMD EPYC)."]}}